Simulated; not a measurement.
{"formula": "TmNiGa2", "space_group": "Cmcm", "property": "surface energy and work function", "of": {"face": "(0 1 0)", "termination": "Tm, with 2 Ga at 0.68 Å beneath it as cut"}, "method": {"name": "r²SCAN on a slab", "program": "our DFT code", "known_error": "In our r²SCAN tests, work functions were 0.2 eV too low on average and up to 0.7 (37 faces of 16 crystals), and five elements' mean surface energies within 21% of measurement; compounds' are untested."}, "notes": ["The slab has no spin, so any moment that Ni would take up at the face is left out.", "The surface stress is rough: in our test on one face of a metal, it went from 0.8 to 1.9 N/m with the mesh and the thickness.", "The cut breaks 30.0 Tm–Ga (3.21 Å), 7.5 Ga–Ga (2.90 Å), 7.5 Tm–Ni (2.78 Å) and 7.5 Tm–Tm (3.58 Å) bonds per nm², for the two new faces together.", "The slab is bare and stoichiometric. A learned potential (PET-OMat) chose its cut and starting positions, from which r²SCAN relaxed it. A reconstruction may have been missed, and no other thickness was tried.", "The remaining notes are on the crystal's structure and ground state.", "Tm is calculated as trivalent, with its 4f electrons held in the core, so their moment and levels are left out. Its PAW file is pslibrary's, regenerated with an added f projector that was set by agreement with VASP."], "caution": "The crystal's structure or ground state is in some doubt; see the notes after the results.", "structure": {"cell": {"a": 4.073, "b": 9.854, "c": 6.556}, "sites": [["Tm", "4c", 0, 0.0734, 0.25], ["Ni", "4c", 0, 0.7908, 0.25], ["Ga", "8f", 0, 0.3575, 0.0536]], "relaxed_in": "r²SCAN", "starting_structure": "a calculated one from the Materials Project", "slab": {"atoms": 24, "thickness_A": 14.8, "surface_cell": {"a": 4.07, "b": 6.56, "gamma": 90.0}}}, "values": {"surface_energy_J_per_m2": 1.4, "work_function_eV": 3.14, "tensile_surface_stress_averaged_over_directions_N_per_m": 0.6, "outer_atoms_move_out_from_slab_middle_A": {"Tm": -0.16}}, "ground_state": {"method": "r²SCAN", "program": "our DFT code", "energy_above_hull_meV_per_atom": 0, "magnetic_order_without_4f_moments": "none"}, "notes_on_the_results": {"notes": ["The remaining notes are on the crystal's structure and ground state.", "Learned potentials relaxed some other structures of this formula and put them higher, and DFT didn't calculate them, so one may still be lower."]}, "run_times": {"this_property": ["The learned potential PET-OMat, first guess at the structure, which DFT may not use (8 atoms): 9 s on 4 vCPUs (AMD EPYC).", "The learned potential PET-OMat, screening and relaxations of candidate slabs, 3 runs (at most 112 atoms): from 33 s (1 face) to 2.5 min (13 faces) on 16 vCPUs, summing to 3.7 min.", "Our DFT code, r²SCAN relaxation in a fixed cell, 3 runs (cell with vacuum, 5 steps): from 23 s (16 atoms, 81 k-points) to 45 s (24 atoms, 45 k-points) on 16 vCPUs (AMD EPYC), summing to 99 s.", "Our DFT code, r²SCAN single point, 6 runs: from 15 s (8 atoms, 1,764 k-points) to 64 s (24 atoms, 98 k-points, cell with vacuum) on 16 vCPUs, summing to 3.6 min.", "Together these used 2.4 vCPU-hours.", "These runs were for 3 cuts of its faces together."]}}